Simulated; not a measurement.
{"formula": "BaCu2P4", "space_group": "Fddd", "property": "Seebeck coefficient against doping and temperature", "of": {"carriers": "holes"}, "method": {"name": "Boltzmann equation at a constant relaxation time, on r²SCAN's bands with spin–orbit coupling", "program": "The DFT code and BoltzTraP2 26.3.1", "known_error": "In our tests on six undoped semimetals at 300 K, it had the wrong sign in four, and missed the measured coefficients by 9 to 177 μV/K. In later tests with the DFT code on ScAs and WSi₂, whose bands overlap by over 1 eV, it had the right signs, and missed their small coefficients by up to 7 μV/K. Our only test on a doped crystal whose bands overlap by over 0.1 eV in r²SCAN was Cu₃SbSe₄, which is really a semiconductor, and there it missed measured coefficients by up to 340 μV/K. Our checks add no k-points between the lines that a note describes, so a value can occasionally be off by several times what they show, above all where many bands cross near an edge, as in a supercell."}, "notes": ["Each mass is that of one parabolic band with as many holes and the same conductivity or Seebeck coefficient. Those are of the holes alone, and count the undoped crystal's own among them.", "The values without an axis are for grains of all orientations side by side.", "While one sign of carrier conducts, the coefficient depends on how the relaxation time changes with energy, and not on its length. The second set of values has scattering in proportion to the density of states, which in doped crystals missed measurements by more, nearly always falling short, and sometimes had the wrong sign. Among undoped semimetals it had the measured sign in CoSi, NbP, NbAs, TaAs and ScAs, but on r²SCAN's bands not in Fe₂VAl.", "Doping only moves the Fermi level in the static crystal's bands, which is crude at 10²¹ per cm³. Phonon drag and polarons are left out, and whether the crystal can be so doped or so heated isn't calculated."], "caution": "Some of these results are doubtful; see the notes after them.", "values": {"net_doping_per_cm3": [1e+18, 1e+19, 1e+20, 1e+21], "seebeck_coefficient_microvolt_per_K": {"300 K": [-1, -1, 3, 18], "600 K": [1, 1, 5, 29], "900 K": [1, 2, 6, 32]}, "seebeck_coefficient_with_scattering_by_density_of_states_microvolt_per_K": {"300 K": [-13, -14, -19, 4], "600 K": [-18, -18, -20, -10], "900 K": [-22, -22, -22, -15]}, "seebeck_coefficient_by_axis_microvolt_per_K": {"a": {"300 K": [2, 3, 8, 26], "600 K": [8, 9, 15, 42], "900 K": [8, 9, 14, 47]}, "b": {"300 K": [-1, -1, 3, 20], "600 K": [5, 5, 9, 32], "900 K": [12, 12, 15, 40]}, "c": {"300 K": [-4, -4, -2, 6], "600 K": [-10, -10, -7, 7], "900 K": [-17, -17, -15, 2]}}, "conductivity_over_relaxation_time_1e18_per_ohm_m_s": {"300 K": [43, 43, 43, 55], "600 K": [46, 46, 46, 55], "900 K": [50, 50, 50, 56]}, "conductivity_over_relaxation_time_by_axis_1e18_per_ohm_m_s": {"a": {"300 K": [37, 37, 38, 56], "600 K": [41, 41, 42, 56], "900 K": [46, 46, 47, 58]}, "b": {"300 K": [48, 48, 48, 63], "600 K": [52, 52, 52, 63], "900 K": [55, 55, 56, 65]}, "c": {"300 K": [42, 42, 42, 45], "600 K": [44, 44, 44, 45], "900 K": [47, 47, 47, 46]}}, "undoped_seebeck_coefficient_microvolt_per_K": {"300 K": -1, "600 K": 1, "900 K": 1}, "undoped_seebeck_coefficient_with_scattering_by_density_of_states_microvolt_per_K": {"300 K": -13, "600 K": -18, "900 K": -22}, "undoped_seebeck_coefficient_by_axis_microvolt_per_K": {"a": {"300 K": 2, "600 K": 8, "900 K": 8}, "b": {"300 K": -1, "600 K": 5, "900 K": 12}, "c": {"300 K": -4, "600 K": -10, "900 K": -17}}, "undoped_conductivity_over_relaxation_time_1e18_per_ohm_m_s": {"300 K": 43, "600 K": 46, "900 K": 50}, "undoped_conductivity_over_relaxation_time_by_axis_1e18_per_ohm_m_s": {"a": {"300 K": 37, "600 K": 41, "900 K": 46}, "b": {"300 K": 48, "600 K": 52, "900 K": 55}, "c": {"300 K": 42, "600 K": 44, "900 K": 47}}, "undoped_carriers_of_each_sign_per_cm3": {"300 K": 3.4e+20, "600 K": 4e+20, "900 K": 4.8e+20}, "fermi_level_below_the_valence_band_top_eV": {"300 K": [0.31, 0.31, 0.33, 0.45], "600 K": [0.3, 0.3, 0.32, 0.44], "900 K": [0.29, 0.29, 0.31, 0.43]}, "conductivity_mass_in_electron_masses": {"300 K": [0.46, 0.46, 0.48, 0.65], "600 K": [0.51, 0.51, 0.53, 0.7], "900 K": [0.58, 0.58, 0.6, 0.76]}, "seebeck_mass_in_electron_masses": {"300 K": [0.65, 0.66, 0.74, 1.2], "600 K": [0.78, 0.78, 0.83, 1.1], "900 K": [0.86, 0.86, 0.89, 1.1]}, "highest_power_factor_over_relaxation_time_1e10_W_per_m_K2_s": {"300 K": 1.9, "600 K": 4.5, "900 K": 5.9}, "doping_at_that_power_factor_per_cm3": {"300 K": 9e+20, "600 K": 1e+21, "900 K": 1e+21}, "seebeck_coefficient_at_that_power_factor_microvolt_per_K": {"300 K": 19, "600 K": 29, "900 K": 32}, "overlap_of_these_bands_eV": 0.6}, "structure": {"origin_choice": 2, "cell": {"a": 5.436, "b": 10.204, "c": 18.948}, "sites": [["Ba", "8a", 0.125, 0.125, 0.125], ["Cu", "16g", 0.125, 0.125, 0.5033], ["P", "32h", 0.0578, 0.3154, 0.5707]], "relaxed_in": "r²SCAN", "starting_structure": "a calculated one from the Materials Project"}, "ground_state": {"method": "r²SCAN", "program": "dft", "energy_above_hull_meV_per_atom": 0, "magnetic_order": "none"}, "notes_on_the_results": {"notes": ["The undoped crystal's own electrons and holes change the coefficient by 10 μV/K or more up to 10²¹ per cm³ at 300 K, up to 10²¹ at 600 K and up to 10²¹ at 900 K, and the second set's often at heavier doping and lower temperature too. Those values, of which some even have their sign reversed, hang on the overlap, and on giving electrons and holes the same relaxation time. r²SCAN can close a real gap. HSE06 gives these bands no gap.", "The bands have an overlap of 0.60 eV, against an overlap of 0.59 eV without spin–orbit coupling. A narrow gap or an overlap can change much with the method, and these results with it.", "Within 0.3 eV of their top, the valence bands have maxima at a point near k = (0.14, 1, 1) (2 valleys). Here k is in the reciprocal axes of the conventional cell. Valleys with a barrier of under 15 meV between them count as one. Where two bands cross, the interpolation can make the crossing look like a valley.", "The sums count the calculated bands' states within 1.2 eV of the band edges, with BoltzTraP2's limit on the Fermi function's argument (fd._FD_XMAX) set to 60. For the second set, our script finds the mean squared velocity at each energy in bins of 0.005 meV, on up to eight randomly shifted k-meshes.", "BoltzTraP2 interpolated the bands from 2,000 k-points that symmetry leaves distinct, and misses further points near the edges by about 1 meV. The crystal's lattice planes lie up to 9.5 Å apart, so each k-point near a band edge was put on a line of 16 across the zone, at right angles to those planes. As a check, the sums were repeated with lines of half as many, and with a Fourier series that is smoother from one line to the next, and on a coarser mesh of the interpolated bands, each time with other random shifts. That changes the given tables of Seebeck coefficients and conductivities by 3% or less, with a coefficient's size taken as at least 86 μV/K and at most 500.", "If the real crystal has a gap, even HSE06 may leave it too narrow or closed, since the structure was relaxed without one, which can move the bonds that set it.", "The undoped values hang on the overlap, and the coefficient above all on the assumption that electrons and holes have the same relaxation time. At 600 and 900 K the two sets disagree even in its sign, so the bands alone don't settle it.", "The highest power factor is sought among the dopings of 10¹⁷ to 10²¹ per cm³ that give the coefficient the carriers' own sign, and leave the Fermi level within 0.5 eV of the overlap. At 600 and 900 K it is still rising at one of those limits. At 300, 600 and 900 K its coefficient is under 100 μV/K in size, so the carriers' own conduction of heat would leave a poor thermoelectric."]}, "run_times": {"this_property": ["r²SCAN+SOC single point with band energies, 10 runs (14 atoms, 240 k-points): from 39 s (bands at 42 k-points) to 7.1 min (bands at 213 k-points) on 16 vCPUs, summing to 31 min.", "BoltzTraP2, band interpolation and Boltzmann transport, 4 runs (14 atoms, 9 bands): from 48 s to 88 s (both of those: 2,000 irreducible k-points) on 4 vCPUs (AMD EPYC), summing to 4.2 min.", "BoltzTraP2, band interpolation and search for valleys (14 atoms, 9 bands, 726 irreducible k-points): 15 s on 4 vCPUs (AMD EPYC).", "Together these used 8.5 vCPU-hours."]}}